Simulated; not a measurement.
{"formula": "BaGa2Si2O8", "space_group": "C2/c", "property": "the electronic and static permittivities, Born charges and optical vibrations at Γ", "method": {"name": "the dielectric response, starting from the crystal as relaxed in LDA", "program": "our DFT code", "run_in": "LDA", "as_run": ["Our DFT code calculated the response to a field and the vibrations at Γ by perturbation theory in LDA, for the relaxed crystal."], "by_quantity": ["birefringence: LDA, of the electrons alone, at long wavelengths; in size", "refractive index: LDA, of the electrons alone, at long wavelengths"], "in_general": "Perturbation theory gives the electronic permittivity and, except in most magnets, the Born charges. Where it can't take the ground state's functional, another stands in. Harmonic vibrations give the ions' part. Against measurements, r²SCAN's electronic permittivity was typically 5% off (HSE06's 2%), at worst 31% high or 66% low, and the top frequency 3%. Across 120 crystals, r²SCAN's static permittivity was typically 4% off below 20, and 21% above. Our DFT code gives the electrons' response and force constants. A repeat uses VASP. Our own scripts take slopes where runs give only forces or Berry phases, impose symmetry and sum rules, find the modes, and apply Gonze and Lee's formulas."}, "notes": ["Our DFT code calculated the response to a field and the vibrations at Γ by perturbation theory in LDA, for the relaxed crystal."], "structure": {"cell": {"a": 13.333, "b": 13.101, "c": 8.628, "beta": 100.85}, "sites": [["Ba", "8f", 0.1854, 0.2502, 0.2116], ["Ga", "8f", 0.0767, 0.1239, 0.5303], ["Ga", "8f", 0.1303, 0.433, 0.8837], ["Si", "8f", 0.0773, 0.3619, 0.5169], ["Si", "8f", 0.1447, 0.0719, 0.9026], ["O", "8f", 0.0449, 0.368, 0.9928], ["O", "8f", 0.0605, 0.1179, 0.9978], ["O", "8f", 0.1062, 0.2491, 0.4603], ["O", "8f", 0.1171, 0.4312, 0.3846], ["O", "8f", 0.1358, 0.0506, 0.3938], ["O", "8f", 0.1403, 0.3807, 0.6937], ["O", "8f", 0.144, 0.122, 0.7315], ["O", "8f", 0.2505, 0.1184, 0.0039]], "relaxed_in": "LDA", "starting_structure": "a measured one from the Crystallography Open Database"}, "values": {"electronic_permittivity": 2.9, "static_permittivity": 8.3, "refractive_index": 1.702, "birefringence": 0.02, "lowest_optical_vibration_at_Γ_in_cm⁻¹": 43, "highest_vibration_at_Γ_without_the_longitudinal_shift_in_cm⁻¹": 1077, "highest_vibration_at_Γ_with_the_longitudinal_shift_in_cm⁻¹": 1096}, "notes_on_the_results": {"notes": ["Electronic permittivity ε∞, with the ions held: 2.90 along b, and from 2.86 to 2.93 in the plane of a and c, with a mean of 2.90. Well below the gap and above the vibrations, the mean gives a refractive index of 1.702, and the birefringence is 0.020.", "Born charges in e, as means over directions, with their range over an element's sites: Ba +2.72, Ga +2.74 to +2.76, Si +3.07 to +3.13, O −1.91 to −1.69.", "Static permittivity, with the ions free and the cell held: 8.01 along b, and from 6.48 to 10.3 in the plane of a and c, with a mean of 8.26. Of the 5.36 that the ions add to the mean, 1.15 comes from the vibration at 61 cm⁻¹ (kinetic energy 51% Ba, 30% O and 13% Ga) and 0.54 from that at 102 cm⁻¹ (59% Ba, 23% O and 13% Ga). The lowest vibration that adds 0.1 or more is at 43 cm⁻¹ (53% Ba, 24% O and 16% Ga), and adds 0.20. The polar vibrations' mean frequency, weighted by what each adds and taken over inverse squares, is 96 cm⁻¹.", "Optical vibrations at Γ, without the longitudinal shift, run from 43 to 1077 cm⁻¹, and number 153. The lowest one's kinetic energy is 53% Ba, 24% O and 16% Ga, and the highest one's 68% O and 32% Si. With the field that a long polar wave brings, the highest frequency in any direction is 1096 cm⁻¹."]}, "run_times": {"this_calculation": ["Our DFT code, LDA DFPT Γ-point phonons, permittivity and Born charges with their ground state (52 atoms, 18 k-points, 18-point k-mesh for the density and further k-points of its own for the field's response): 3.5 min on 16 vCPUs (AMD EPYC)."]}}